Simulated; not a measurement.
{"formula": "Y2Ga3Al", "space_group": "Cm", "property": "relaxed structure and formation energy", "method": {"name": "r²SCAN", "program": "dft", "known_error": "On alloys and other crystals with few anions or none in our tests, it missed measured formation enthalpies by 0.05 eV per atom and volumes by 1.5% on average. Its competing phases and elements may have used any of our builds. Put on one zero, their energies agreed within 0.13 meV per atom in nine of ten, but about one magnetic run in fifty ended in another state."}, "notes": ["A learned potential took the relaxation's first steps, and DFT finished it. No distortion of lower symmetry was looked for, except any that an order of spins or orbitals brings, so the crystal may be unstable against one.", "The hull is built from a list of measured and predicted phases of these elements, in the same method. Most of those were relaxed by a learned potential and then loosely by DFT, which in a few left the potential's cell as it was.", "In our tests the cohesive energies of 22 transition metals missed by 0.4 eV per atom on average, and a compound carries its elements' errors in proportion.", "The states at the Fermi level are averaged over about 0.1 eV.", "A label such as Y1 counts that element's sites, in the structure's order.", "The formation energy is relative to hcp Y (ferromagnetic in r²SCAN, unlike the real metal; the moments lower that metal by about 40 meV per Y atom), α-Ga and fcc Al.", "Our list of phases has no other structure of this formula, so none was compared."], "structure": {"cell": {"a": 10.684, "b": 4.244, "c": 7.035, "beta": 130.19}, "sites": [["Y", "2a", 0, 0, 0], ["Y", "2a", 0.1192, 0, 0.6239], ["Ga", "2a", 0.3958, 0, 0.5966], ["Ga", "2a", 0.7176, 0, 0.4137], ["Ga", "2a", 0.7213, 0, 0.022], ["Al", "2a", 0.3953, 0, 0.206]], "relaxed_in": "r²SCAN", "before_relaxation": {"source": "a calculated one from the Alexandria database", "space_group": "Cm", "cell": {"a": 10.746, "b": 4.278, "c": 7.043, "beta": 130.15}, "sites": [["Y", "2a", 0, 0, 0], ["Y", "2a", 0.1188, 0, 0.6231], ["Ga", "2a", 0.3958, 0, 0.5974], ["Ga", "2a", 0.7167, 0, 0.4149], ["Ga", "2a", 0.7212, 0, 0.0209], ["Al", "2a", 0.3955, 0, 0.2043]]}}, "values": {"formation_energy_eV_per_atom": -0.676, "energy_above_hull_meV_per_atom": 49, "cohesive_energy_eV_per_atom": 4.07, "band_gap_eV": 0.0, "states_at_fermi_level_per_eV_per_atom": 0.5, "unenhanced_sommerfeld_coefficient_mJ_per_K2_per_mol_of_atoms": 1.18, "density_g_per_cm3": 5.64, "volume_Å3_per_atom": 20.3, "magnetic_order": "none", "dimensions_of_bonding": 3, "is_polar": true, "nearest_neighbours_Å": {"Ga–Al": 2.55, "Ga–Ga": 2.57, "Y–Ga": 3.08}, "neighbours": {"Y1": "9 Ga at 3.08 to 3.55 Å, 3 Al (2 at 3.15 and 1 at 3.47 Å) and 4 Y (1 at 3.60, 1 at 3.70 and 2 at 3.76 Å)", "Y2": "9 Ga (7 at 3.08 to 3.13 and 2 at 3.52 to 3.57 Å), 3 Al (2 at 3.13 and 1 at 3.14 Å) and 4 Y (1 at 3.60, 1 at 3.70 and 2 at 3.76 Å)", "Ga1": "3 Ga (2 at 2.57 and 1 at 2.76 Å), 1 Al at 2.74 Å and 6 Y (5 at 3.08 to 3.12 and 1 at 3.55 Å)", "Ga2": "3 Ga (2 at 2.57 and 1 at 2.78 Å), 1 Al at 2.74 Å and 6 Y at 3.11 to 3.52 Å", "Ga3": "2 Al at 2.55 Å, 2 Ga at 2.76 and 2.78 Å and 6 Y (5 at 3.08 to 3.11 and 1 at 3.57 Å)", "Al": "4 Ga (2 at 2.55 and 2 at 2.74 Å) and 6 Y at 3.13 to 3.47 Å"}, "lowest_mixture_of_other_formulas": [{"formula": "YGa2", "space_group": "P6/mmm", "share_of_atoms": 0.75, "formation_energy_eV_per_atom": -0.773, "structure_is_from": "the Materials Project"}, {"formula": "YAl2", "space_group": "Fd-3m", "share_of_atoms": 0.25, "formation_energy_eV_per_atom": -0.581, "structure_is_from": "the Materials Project"}], "energy_above_that_mixture_meV_per_atom": 49}, "notes_on_the_results": {"notes": ["The relaxed crystal is itself among the listed phases, one from Alexandria.", "No lower state came from starting with parallel or opposed spins."]}, "run_times": {"relaxation_and_ground_state": ["The learned potential PET-MAD, first guess at the structure, which DFT may not use (6 atoms): 14 s on 4 vCPUs (AMD EPYC).", "r²SCAN single point, 8 runs (6 atoms): from 11 s (320 k-points, light settings) to 23 s (720 k-points) on 4 vCPUs (AMD EPYC), summing to 2.4 min.", "r²SCAN single point, 4 runs (12 atoms, spin-polarised, light settings): from 11 s to 17 s (both of those: 144 k-points) on 16 vCPUs (AMD EPYC), summing to 52 s.", "r²SCAN relaxation (6 atoms, 360 k-points, 6 steps): 13 s on 16 vCPUs (AMD EPYC).", "r²SCAN single point with band energies (6 atoms, 360 k-points, bands at 472 k-points): 13 s on 16 vCPUs (AMD EPYC).", "Together these used 31 vCPU-minutes."]}}